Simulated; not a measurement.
{"formula": "Mg2O(SO4)", "space_group": "C2/m", "property": "effective masses", "method": {"name": "r²SCAN without spin–orbit coupling or phonons, as the bare bands' conductivity masses, averaged over each edge's carriers at 300 K", "program": "The DFT code and BoltzTraP2 26.3.1", "known_error": "We have no test on bands as narrow as its holes', whose masses depend strongly on the functional, and whose real carriers often hop as small polarons, while in our tests the electrons' masses of 12 semiconductors were 8% off HSE06's."}, "notes": ["A carrier's mass is the harmonic mean over directions.", "The distance to the next band is the least at one k-point, among the states within 0.1 eV of the edge.", "Coordinates of k are in the reciprocal axes of the conventional cell.", "The remaining notes are on the crystal's structure and ground state.", "The gap in r²SCAN is typically 20 to 30% too narrow, by our tests."], "structure": {"cell": {"a": 9.616, "b": 6.316, "c": 7.85, "beta": 122.18}, "sites": [["Mg", "4e", 0.25, 0.25, 0], ["Mg", "4i", 0.0714, 0, 0.2095], ["S", "4i", 0.3839, 0, 0.7054], ["O", "4i", 0.1578, 0, 0.0384], ["O", "4i", 0.2666, 0, 0.4891], ["O", "4i", 0.2977, 0, 0.8158], ["O", "8j", -0.0089, 0.3095, 0.7639]], "relaxed_in": "r²SCAN", "starting_structure": "a calculated one from the Open Quantum Materials Database"}, "values": {"electron_mass_mₑ": 0.51, "electron_masses_by_direction_mₑ": {"along b": 0.49, "at 6° from a": 0.51, "at 6° from the normal to the ab plane": 0.54}, "electron_density_of_states_mass_mₑ": 0.51, "effective_density_of_conduction_states_at_300_K_per_cm3": 9e+18, "conduction_bottom_at": "Γ", "distance_to_the_next_conduction_band_eV": 2.21, "hole_mass_mₑ": 5.8, "hole_masses_by_direction_mₑ": {"at 2° from a": 2.4, "along b": 12, "at 2° from the normal to the ab plane": 44}, "hole_density_of_states_mass_mₑ": 9.1, "effective_density_of_valence_states_at_300_K_per_cm3": 6.9e+20, "valence_top_at": "zone-boundary point k = (0, 0, 0.5)", "distance_to_the_next_valence_band_eV": 0.4}, "ground_state": {"method": "r²SCAN", "program": "dft", "energy_above_hull_meV_per_atom": 50, "magnetic_order": "none"}, "notes_on_the_results": {"notes": ["The valence band comes within 0.02 eV of its top at Γ too."]}, "run_times": {"this_property": ["r²SCAN single point with band energies, 5 runs (16 atoms, 48 k-points): from 8 s (bands at 72 k-points) to 20 s (bands at 320 k-points) on 16 vCPUs, summing to 65 s.", "r²SCAN single point with band energies (16 atoms, 48 k-points, bands at 5 k-points): 8 s on 4 vCPUs (AMD EPYC).", "BoltzTraP2, band interpolation and Boltzmann transport (16 atoms, 3 bands, 450 irreducible k-points): 21 s on 4 vCPUs (AMD EPYC).", "Together these used 19 vCPU-minutes."]}}